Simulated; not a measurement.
{"formula": "Ag2Pd(SO4)2", "space_group": "P-1", "property": "dielectric response", "method": {"name": "r²SCAN perturbation theory, at 0 K", "program": "dft", "known_error": "In our tests against measurements, in r²SCAN, electronic permittivities under 5, in transition metals' compounds, were typically 10% off (4 crystals), and static ones under 20 were 4% off (85, mostly measured at room temperature)."}, "notes": ["The indices and the reflectance, at normal incidence, hold well below the gap and above the vibrations, and the polarisability is by Clausius and Mossotti's relation. A single permittivity is a mean over directions, and the single index and the reflectance follow from the mean electronic permittivity. The principal indices are listed lowest first, and the birefringence is their spread.", "Tensors have x along a and y in the plane of a and b, and a Born tensor is that of the atom at its site's listed position, with a row for each direction of the field. An element's sites are numbered in the structure's order.", "The listed frequencies are harmonic, at Γ and transverse, with each degenerate set given once. Stability away from Γ wasn't calculated.", "The remaining notes are on the crystal's structure and ground state.", "r²SCAN puts Cu's and Ag's filled d levels too high, so such a compound's gap is typically 0.8 to 1.5 eV too narrow, and can close."], "caution": "Some of these results are doubtful; see the notes after them.", "structure": {"cell": {"a": 4.804, "b": 6.23, "c": 6.906, "alpha": 75.17, "beta": 83.06, "gamma": 67.78}, "sites": [["Ag", "2i", 0.3355, 0.2907, 0.2975], ["Pd", "1a", 0, 0, 0], ["S", "2i", 0.3825, 0.3004, 0.7842], ["O", "2i", 0.2175, 0.549, 0.6911], ["O", "2i", 0.2296, 0.2196, 0.9794], ["O", "2i", 0.32, 0.7069, 0.1554], ["O", "2i", 0.4257, 0.1389, 0.653]], "relaxed_in": "r²SCAN", "starting_structure": "a guess, made by putting other elements into another crystal's structure, and relaxing or resizing it with learned potentials"}, "values": {"static_permittivity": 6.68, "electronic_permittivity": 3.62, "ionic_permittivity": 3.06, "refractive_index": 1.9, "principal_refractive_indices": [1.703, 1.914, 2.073], "birefringence": 0.37, "reflectance_below_the_gap": 0.097, "electronic_polarisability_Å3_per_formula_unit": 20.6, "static_permittivity_tensor": [[8.17, -0.39, -0.04], [-0.39, 5.84, 0.01], [-0.04, 0.01, 6.01]], "electronic_permittivity_tensor": [[4.15, -0.13, 0.28], [-0.13, 3.59, -0.35], [0.28, -0.35, 3.11]], "born_charges_e": [{"site": "Ag", "mean": 1.4, "tensor": [[1.24, 0.04, 0.09], [-0.02, 1.48, -0.01], [0.15, -0.02, 1.46]]}, {"site": "Pd", "mean": 1.78, "tensor": [[2.69, 0.11, 0.31], [-0.11, 1.74, -0.83], [0.19, -0.85, 0.9]]}, {"site": "S", "mean": 3.74, "tensor": [[4.61, 0.58, -0.93], [-0.31, 3.07, -0.56], [0.56, 0.52, 3.56]]}, {"site": "O1", "mean": -1.49, "tensor": [[-1.48, 0.08, -0.04], [0.37, -1.89, 0.53], [-0.21, 0.37, -1.11]]}, {"site": "O2", "mean": -1.49, "tensor": [[-1.98, -0.74, 1.34], [-0.44, -0.97, 0.31], [0.45, 0.07, -1.52]]}, {"site": "O3", "mean": -1.59, "tensor": [[-2.77, 0.18, -0.51], [0.55, -0.99, 0.45], [-0.81, 0.16, -1.01]]}, {"site": "O4", "mean": -1.45, "tensor": [[-0.97, -0.2, -0.1], [-0.1, -1.57, -0.31], [-0.24, -0.67, -1.83]]}], "infrared_active_frequencies_cm-1": [66, 84, 106, 139, 157, 191, 218, 297, 369, 398, 528, 569, 634, 654, 908, 930, 1083, 1191], "permittivity_that_each_adds": [0.63, 0.28, 0.48, 0.32, 0.03, 0.19, 0.07, 0.28, 0.04, 0.0, 0.04, 0.04, 0.03, 0.07, 0.27, 0.09, 0.11, 0.09], "other_optical_frequencies_cm-1": [46, 62, 69, 108, 130, 155, 184, 239, 310, 394, 507, 564, 626, 638, 931, 945, 1124, 1187], "highest_polar_longitudinal_frequency_cm-1": 1237}, "ground_state": {"method": "r²SCAN", "program": "dft", "energy_above_hull_meV_per_atom": 0, "magnetic_order": "none"}, "notes_on_the_results": {"notes": ["The k-mesh may be coarse for the vibrations. It wasn't refined further, since a small error in their forces would change the static permittivity by under 4%.", "Of the 3.06 that the ions add to the mean permittivity, 0.63 comes from the vibration at 66 cm⁻¹ (kinetic energy 56% Ag, 21% Pd and 16% O), 0.48 from that at 106 cm⁻¹ (52% Ag, 28% Pd and 16% O) and 0.32 from that at 139 cm⁻¹ (45% O, 24% Ag, 19% Pd and 12% S). The polar vibrations' mean frequency, weighted by what each adds and taken over inverse squares, is 109 cm⁻¹.", "The lowest optical vibration's kinetic energy is 96% Ag, and the highest one's 55% O and 45% S.", "The structure's symmetry forbids piezoelectricity."]}, "run_times": {"this_property": ["r²SCAN DFPT Γ-point phonons, permittivity and Born charges with their ground state (13 atoms, 80 k-points, further k-points of its own for the field's response): 45 s on 16 vCPUs (AMD EPYC)."]}}